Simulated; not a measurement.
{"material": "amorphous Ti₄₃Nb₃₆Ta₂₁ oxide", "nominal_atomic_percent": {"Nb": 10.96, "O": 69.56, "Ta": 6.39, "Ti": 13.09}, "how_its_cells_were_made": "The learned potential PET-MAD-S 1.6 cooled 6 melts of about 101 atoms (starting temperature 3200 to 3800 K) at 69 to 84 K/ps, with its pressure corrected to DFT's, to 45% of their starting temperature, and then to 300 K in a few ps. VASP, in r²SCAN+rVV10 without spin, then relaxed each glass's atoms and volume at 0 K. Springs kept the hot anions from pairing. So fast a quench leaves more disorder than a real glass has, and the composition may really crystallise or unmix.", "cell": "Number 6 of 6. One cell's values scatter about the glass's.", "atoms_in_the_cell": {"Nb": 12, "O": 71, "Ta": 6, "Ti": 13}, "structure": {"method": "A learned potential's quench, last relaxed in r²SCAN+rVV10 by our DFT code.", "cubic_cell_side_angstrom": 11.031, "positions_angstrom": {"Nb": [[2.34, 10.56, 1.08], [8.08, 1.95, 8.99], [10.04, 0.97, 0.32], [10.45, 9.98, 8.25], [6.09, 5.56, 6.34], [4.36, 0.67, 4.69], [9.37, 9.28, 5.17], [10.34, 2.72, 3.77], [4.09, 6.78, 4.11], [10.28, 6.81, 8.38], [7.87, 6.96, 0.27], [5.51, 1.02, 0.27]], "O": [[6.69, 1.38, 1.71], [8.85, 6.46, 9.38], [7.85, 1.37, 7.18], [6.78, 5.54, 10.68], [9.64, 2.98, 5.67], [6.9, 3.31, 8.97], [9.68, 7.54, 0.92], [8.25, 5.8, 1.88], [0.3, 1.36, 4.51], [8.9, 10.69, 1.03], [6.99, 10.07, 3.07], [1.08, 7.32, 6.98], [7.15, 4.02, 6.06], [5.95, 1.64, 5.09], [1.32, 4.11, 8.34], [6.95, 0.6, 9.88], [0.5, 9.55, 5.03], [1.11, 4.15, 5.36], [6.7, 7.82, 1.45], [0.44, 6.09, 9.69], [10.82, 8.51, 9.57], [5.03, 10.25, 5.8], [4.22, 5.5, 10.91], [2.19, 6.88, 0.15], [3.72, 9.09, 1.34], [4.92, 5.1, 4.76], [2.98, 1.22, 8.55], [4.57, 10.7, 3.2], [2.67, 0.31, 5.6], [9.69, 8.4, 7.27], [3.45, 2.4, 4.03], [7.76, 8.63, 10.28], [8.34, 1.91, 3.95], [10.41, 5.48, 6.9], [9.08, 2.39, 10.68], [0.84, 0.68, 0.43], [9.65, 3.01, 8.32], [2.18, 9.76, 10.33], [4.98, 8.05, 10.15], [3.68, 0.81, 0.89], [1.83, 10.57, 2.89], [5.35, 2.82, 10.85], [9.87, 4.73, 3.73], [3.07, 6.46, 8.66], [0.28, 5.92, 1.62], [9.82, 1.75, 2.11], [3.35, 9.08, 7.7], [5.63, 5.41, 8.14], [1.15, 10.47, 7.84], [5.94, 10.13, 0.7], [0.54, 6.98, 4.02], [0.92, 8.7, 1.57], [10.01, 10.79, 6.57], [3.63, 3.36, 6.46], [4.69, 7.26, 6.2], [9.43, 10.49, 3.79], [7.65, 9.57, 5.64], [1.95, 4.13, 0.24], [0.81, 3.3, 2.69], [6.32, 9.08, 7.91], [5.57, 8.12, 4.11], [7.2, 6.92, 6.14], [9.2, 7.74, 4.03], [0.99, 1.98, 6.98], [3.65, 3.88, 9.13], [2.7, 6.08, 5.59], [2.89, 5.2, 3.21], [2.86, 8.26, 4.13], [9.71, 0.23, 9.42], [4.67, 10.78, 9.65], [4.48, 7.01, 2.23]], "Ta": [[8.13, 0.42, 2.64], [5.5, 9.04, 2.33], [6.14, 9.45, 9.72], [10.86, 3.51, 7.07], [5.45, 4.47, 9.82], [9.76, 6.33, 2.8]], "Ti": [[7.57, 2.31, 5.66], [1.31, 8.89, 3.52], [2.99, 10.43, 8.85], [0.39, 7.59, 0.21], [0.93, 0.31, 5.92], [2.69, 2.83, 7.9], [2.96, 7.39, 7.2], [1.62, 4.67, 1.91], [2.24, 5.18, 9.78], [0.85, 6.09, 5.56], [3.07, 3.93, 4.8], [3.93, 7.24, 0.42], [6.01, 8.8, 6.1]]}}, "density": {"method": "The volume that VASP's r²SCAN+rVV10 gave after the learned potential's quench.", "known_error": "It was 4% from the measured density (root mean square) in 45 oxide glasses and dense films.", "g_per_cm3": 4.9}, "thermal_conductivity": {"method": "Calculated by the harmonic theory of Allen and Feldman, in r²SCAN+rVV10 without spin, by our plane-wave PAW DFT code. That relaxed the cell's atoms again at its volume, to 0.003 eV/Å, and found its force constants by perturbation theory, at 500 eV and Γ. They were interpolated to 4×4×4 wavevectors, with the long-ranged forces of the Born charges. A mode's diffusivity sums its couplings to the others by the heat flux, and we gave that sum's delta function a Gaussian's standard deviation of 1.1 meV, which is four spacings of the lower half of the modes. The modes have Bose–Einstein statistics, and the structure is frozen at every temperature. Anharmonicity, the long free paths of sound waves, any electrons' heat and a film's interfaces are left out.", "known_error": "It usually reads low, and it failed its check on films. For about 55 bulk oxide glasses at room temperature, it gave a median 0.8 of the measured value, and 0.65 to 1.1 for eight in ten. About a quarter of those were measured as diffusivities, which we multiplied by our own heat capacities. For 19 oxide and nitride films the median was 0.8 too, but that range was 0.5 to 1.6, and it predicted the changes between one laboratory's films no better than assuming none. In–Zn and In–Ga–Zn oxides read 0.45 to 0.75, and no oxide of Hf or Zr could be checked. Other temperatures are nearly unchecked, and the cold values can be much lower still, as Si₃N₄'s was at 100 K.", "at_300_k_w_per_m_k": 0.874, "along_x_y_and_z_at_300_k_w_per_m_k": [0.862, 0.845, 0.915], "by_temperature_w_per_m_k": {"100 K": 0.418, "150 K": 0.592, "200 K": 0.716, "250 K": 0.807, "300 K": 0.874, "400 K": 0.962, "500 K": 1.01, "600 K": 1.05}}, "dielectric_response": {"method": "Perturbation theory in r²SCAN+rVV10 by our DFT code, on a shifted 2×2×2 mesh, with the ions' part from the harmonic modes at Γ. One soft mode can dominate that part in a cell.", "known_error": "These weren't themselves checked against measurements. In 356 oxide cells both constants were a median 2% above those of a method in VASP, whose static constant erred by about 25% against measured oxides. That one was 1.6 to 1.8 times too high for five of nine films with much La or Zr, and only 0.4 to 0.6 of the four highest measured constants, those of Nb₂O₅, SrTa₂O₆, LaLuO₃ and a bismuth borate.", "electronic_dielectric_constant": 4.97, "static_dielectric_constant": 29.3, "mean_born_charges_e": {"Nb": 6.59, "O": -2.68, "Ta": 6.98, "Ti": 5.32}}, "run_times": ["r²SCAN+rVV10 relaxation, perturbation theory with a field and Allen–Feldman sums in our DFT code (102 atoms): 660 s on 16 vCPUs (AMD EPYC)."]}